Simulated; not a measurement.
{"material": "amorphous SiO₂/largely crystalline HfO₂ with an oxide layer of 50% Sn and 50% Sr", "family": "dipole layers between amorphous silica and largely crystalline hafnia", "design": {"dopant": "Sr", "codopant": "Sn", "share": 50}, "added_cations_1e14_per_cm2": {"Sn": 3.63, "Sr": 3.63}, "method": "Learned potentials made this structure. NEP89 quenched the two films, and PET-MAD relaxed them, and then, with every mass set to 25 u, melted the middle of the stack at 5000 K, held it at 3200 K for 4.5 ps, cooled it to 1400 K in 9 ps and then to 100 K, and relaxed it. r²SCAN at 500 eV (PAW, Γ point, dipole correction) then relaxed it for up to 12 steps, towards 0.12 eV/Å. Atoms tagged 0 stayed where the potentials put them, and those tagged 2 moved as one body. The undoped stacks' and crystalline oxides' values were calculated beforehand in the DFT code, with the same PAW files. A threshold shift is the vacuum step of a blank, which is the same stack with a layer of HfO₂, less this stack's.", "check_against_measurements": "This method missed its check: for six elements, differences between mean shifts were 0.32 V off, where 0.25 was allowed and predicting no change gives 0.44. That supports a large change's direction, and not its size. The other quantities are unchecked. No measured shift was compared for Sn. Measured with Sr alone, in other stacks: the most negative of five caps of unknown dose (Kirsch et al., Applied Physics Letters, 2008), whose shifts were 0.25 to 0.6 V in size (Sivasubramani et al., VLSI Symposium 2007).", "limits": "There is no silicon channel, gate metal or fixed charge, and the layer was put at the interface by hand. The potentials have no explicit long-range electrostatics. PET-MAD's energies favour large dipoles more than r²SCAN's do, so it probably exaggerates differences between layers. The slab's free faces can set its gap. The melt's height is fixed by an assumed volume for each oxide, which the added thickness mostly repeats.", "note": "This is one small glass. Its step scatters from glass to glass by 0.6 to 1.2 V, depending on the layer, so only the mean of many is a prediction. A state's shares are as the DFT code divides it among the atoms, and another division would give other shares.", "zero_of_the_shifts": "The blank only adds HfO₂ to HfO₂, which should shift nothing, yet its vacuum step lies 0.26 ± 0.05 V from that of the stack with no layer, for an unknown cause. So the zero of these shifts is unsure by about that much, and those from the blank were mostly more negative than the measured ones.", "threshold_shift_of_all_cells_V": {"mean": -0.624, "standard_error": 0.077, "cells": 123, "mean_from_the_stack_with_no_layer": -0.378}, "r2SCAN": {"vacuum_step_hafnia_less_silica_eV": -1.579, "slab_gap_eV": 2.886, "highest_filled_state_shares": {"Si": 0.05, "O": 0.94, "Hf": 0.0, "Sr": 0.01, "Sn": 0.0}, "lowest_empty_state_shares": {"Si": 0.01, "O": 0.59, "Hf": 0.08, "Sr": 0.02, "Sn": 0.3}, "threshold_shift_V": -0.026, "largest_force_left_eV_per_angstrom": 0.078, "dopants": {"Sn": {"effective_coordination_number": 4.98, "oxygen_bond_angstrom": 2.019, "share_of_its_oxygens_on_Si": 0.31, "share_of_its_oxygens_on_Hf": 0.56}, "Sr": {"effective_coordination_number": 5.29, "oxygen_bond_angstrom": 2.567, "share_of_its_oxygens_on_Si": 0.78, "share_of_its_oxygens_on_Hf": 0.22}}, "Si_O_Si_bridges": 41, "oxygens_on_one_Si": 14, "O_O_bonds": 0}, "structure_from_the_learned_potentials": {"cell_angstrom": [10.5, 10.5, 29.0], "elements": "Si Si O O Si O O Si O Si Si Si O O O O Si Si O O O O Si O O O O O Si O Si O O O O O Si O Si O Si O O O O O O O O O Si O Si Si Si Si O Si O O O O O Si Si O O O O O O Si O Hf O Hf O O O O O O O O O Hf O Hf Hf O O O O O O Hf Hf O Hf Hf O O O O O O Hf Hf O Hf Hf Hf O O Hf O Hf O O Hf O Hf O O Hf Hf O Hf O O O O O O Hf O O O O Hf O Hf O O Sr O Sr O O Sn O Sr O Sn O O O O O Sr Sn O Sn O", "tags": "01100001000110100010110101011010010101101011100000010111000111101101010122212111112121121221121211112112222111212221222222221211222111221122111111111111111111111111", "positions_angstrom": [[4.136, 7.156, 6.206], [7.902, 10.352, 12.39], [9.88, 2.408, 18.296], [8.192, 3.64, 8.524], [0.783, 10.255, 5.858], [3.46, 0.611, 8.89], [5.888, 6.121, 8.425], [4.944, 5.932, 11.369], [10.328, 5.417, 7.803], [1.398, 2.364, 6.352], [1.23, 7.497, 5.777], [7.707, 9.132, 15.201], [10.318, 7.386, 11.807], [1.045, 3.868, 5.928], [2.61, 2.787, 9.948], [9.166, 0.664, 8.723], [3.33, 0.616, 7.283], [4.938, 7.411, 8.822], [4.862, 6.388, 12.921], [4.761, 0.127, 6.744], [8.18, 5.209, 13.299], [6.34, 5.132, 11.265], [5.347, 4.935, 7.403], [2.973, 0.859, 11.681], [4.253, 4.158, 8.312], [7.282, 9.356, 13.626], [7.31, 9.97, 6.959], [1.25, 6.36, 9.783], [9.109, 7.975, 10.874], [4.71, 5.647, 6.087], [8.651, 3.522, 10.048], [0.608, 2.029, 7.733], [0.932, 1.259, 5.223], [1.063, 0.666, 9.961], [3.703, 7.352, 7.765], [3.856, 4.827, 10.876], [5.804, 9.42, 7.027], [5.173, 2.533, 10.351], [7.807, 5.594, 11.809], [8.168, 1.87, 6.578], [10.483, 1.493, 9.113], [9.794, 10.191, 6.454], [7.662, 2.674, 10.956], [6.519, 0.434, 11.626], [2.346, 7.423, 11.946], [0.265, 6.257, 5.334], [1.03, 7.616, 7.407], [5.348, 8.243, 5.959], [2.071, 10.156, 6.876], [5.714, 8.797, 8.531], [7.937, 3.423, 6.951], [10.092, 2.743, 10.08], [8.584, 0.428, 7.201], [2.629, 1.136, 10.174], [4.032, 3.588, 9.844], [1.145, 6.467, 11.408], [6.418, 3.913, 6.774], [10.377, 4.962, 6.241], [2.784, 7.264, 5.349], [4.71, 7.235, 10.401], [1.032, 5.126, 12.25], [8.892, 4.942, 10.736], [8.781, 1.015, 13.009], [0.256, 6.779, 8.572], [6.265, 2.083, 11.516], [8.758, 9.498, 11.262], [2.973, 2.084, 6.653], [9.573, 7.678, 9.304], [0.846, 8.879, 5.007], [7.803, 7.164, 11.358], [8.918, 4.305, 5.996], [0.661, 2.475, 15.376], [3.595, 0.339, 23.929], [10.214, 7.336, 22.465], [6.081, 2.087, 22.165], [8.636, 5.622, 19.642], [6.078, 5.586, 22.172], [4.872, 7.221, 20.316], [4.308, 7.334, 16.486], [7.494, 3.702, 19.777], [1.287, 3.361, 16.638], [4.437, 0.37, 16.318], [0.829, 9.085, 22.173], [4.773, 2.029, 18.33], [0.827, 5.587, 22.179], [0.945, 7.422, 18.571], [2.161, 1.951, 18.537], [2.302, 2.088, 23.557], [6.203, 0.594, 17.555], [8.843, 3.836, 23.934], [8.804, 2.092, 21.97], [10.316, 3.437, 14.413], [2.142, 2.041, 14.742], [3.557, 2.094, 21.973], [9.322, 8.854, 15.238], [10.214, 3.837, 22.462], [3.546, 2.219, 19.923], [2.166, 5.667, 18.063], [0.773, 3.781, 18.627], [8.772, 2.039, 19.796], [6.079, 9.086, 22.17], [10.06, 9.068, 18.206], [9.978, 3.91, 20.334], [3.555, 9.085, 21.977], [3.592, 3.836, 23.932], [8.801, 5.586, 21.977], [2.3, 5.585, 23.562], [3.913, 8.935, 19.85], [4.387, 0.347, 20.364], [8.819, 9.192, 19.805], [2.3, 9.085, 23.561], [3.076, 1.938, 16.72], [8.843, 0.339, 23.924], [8.842, 7.336, 23.935], [7.55, 9.085, 23.558], [9.996, 7.414, 20.248], [10.218, 0.337, 22.457], [6.402, 3.835, 23.983], [3.552, 5.586, 21.975], [7.551, 2.088, 23.554], [3.592, 7.336, 23.93], [4.967, 0.337, 22.459], [6.404, 0.338, 23.983], [1.152, 3.835, 23.989], [3.454, 5.628, 19.869], [7.549, 5.585, 23.56], [7.309, 10.5, 16.012], [6.074, 3.835, 18.366], [1.154, 0.338, 23.983], [1.152, 7.339, 23.993], [6.401, 7.337, 23.986], [7.31, 5.473, 17.993], [2.279, 7.268, 20.096], [9.888, 0.363, 20.401], [4.964, 3.836, 22.458], [8.804, 9.083, 21.975], [4.814, 3.859, 20.233], [2.606, 8.97, 18.401], [0.83, 2.088, 22.17], [4.964, 7.334, 22.459], [4.144, 3.685, 16.417], [6.193, 7.27, 17.773], [4.798, 5.569, 18.201], [2.263, 3.952, 20.05], [10.254, 5.911, 14.246], [10.185, 5.643, 18.361], [4.3, 0.655, 13.567], [7.597, 7.594, 19.299], [2.41, 5.897, 14.827], [3.411, 5.5, 16.499], [5.395, 9.133, 18.33], [7.919, 2.618, 14.539], [3.386, 8.996, 14.414], [3.179, 9.059, 16.438], [1.919, 0.13, 16.47], [1.254, 8.038, 16.496], [10.156, 1.228, 15.756], [5.876, 2.482, 13.015], [6.939, 2.469, 17.181], [0.929, 2.73, 12.28], [0.092, 9.848, 16.388], [7.597, 0.344, 19.135], [3.266, 7.22, 13.629], [7.022, 7.922, 16.092]]}, "structure_after_r2SCAN": {"cell_angstrom": [10.5, 10.5, 29.0], "elements": "Si Si O O Si O O Si O Si Si Si O O O O Si Si O O O O Si O O O O O Si O Si O O O O O Si O Si O Si O O O O O O O O O Si O Si Si Si Si O Si O O O O O Si Si O O O O O O Si O Hf O Hf O O O O O O O O O Hf O Hf Hf O O O O O O Hf Hf O Hf Hf O O O O O O Hf Hf O Hf Hf Hf O O Hf O Hf O O Hf O Hf O O Hf Hf O Hf O O O O O O Hf O O O O Hf O Hf O O Sr O Sr O O Sn O Sr O Sn O O O O O Sr Sn O Sn O", "tags": "01100001000110100010110101011010010101101011100000010111000111101101010122212111112121121221121211112112222111212221222222221211222111221122111111111111111111111111", "positions_angstrom": [[4.136, 7.156, 6.206], [7.777, 10.391, 12.235], [9.99, 2.741, 18.008], [8.192, 3.64, 8.524], [0.783, 10.255, 5.858], [3.46, 0.611, 8.89], [5.888, 6.121, 8.425], [4.881, 5.891, 11.375], [10.328, 5.417, 7.803], [1.398, 2.364, 6.352], [1.23, 7.497, 5.777], [7.668, 9.362, 15.005], [10.203, 7.639, 11.699], [1.045, 3.868, 5.928], [2.584, 2.792, 9.855], [9.166, 0.664, 8.723], [3.33, 0.616, 7.283], [4.938, 7.411, 8.822], [4.602, 6.383, 12.878], [4.761, 0.127, 6.744], [8.167, 5.49, 13.276], [6.307, 5.155, 11.318], [5.347, 4.935, 7.403], [3.034, 1.015, 11.656], [4.253, 4.158, 8.312], [7.121, 9.387, 13.444], [7.31, 9.97, 6.959], [1.238, 6.468, 9.813], [8.982, 8.08, 10.701], [4.71, 5.647, 6.087], [8.7, 3.543, 10.042], [0.608, 2.029, 7.733], [0.932, 1.259, 5.223], [1.062, 0.621, 9.926], [3.703, 7.352, 7.765], [3.809, 4.735, 10.909], [5.804, 9.42, 7.027], [5.207, 2.564, 10.226], [7.789, 5.693, 11.758], [8.168, 1.87, 6.578], [10.488, 1.494, 9.121], [9.794, 10.191, 6.454], [7.682, 2.71, 10.929], [6.409, 0.494, 11.472], [2.281, 8.185, 11.666], [0.265, 6.257, 5.334], [1.03, 7.616, 7.407], [5.348, 8.243, 5.959], [2.071, 10.156, 6.876], [5.714, 8.797, 8.531], [7.937, 3.423, 6.951], [10.143, 2.775, 10.078], [8.584, 0.428, 7.201], [2.601, 1.131, 10.157], [4.021, 3.562, 9.789], [1.173, 7.06, 11.318], [6.418, 3.913, 6.774], [10.377, 4.962, 6.241], [2.784, 7.264, 5.349], [4.641, 7.173, 10.383], [1.462, 5.923, 12.434], [8.906, 4.966, 10.762], [8.62, 1.001, 12.94], [0.256, 6.779, 8.572], [6.253, 2.154, 11.421], [8.574, 9.588, 11.045], [2.973, 2.084, 6.653], [9.531, 7.697, 9.193], [0.846, 8.879, 5.007], [7.718, 7.207, 11.159], [8.918, 4.305, 5.996], [0.634, 2.842, 15.043], [3.698, 0.724, 23.601], [10.317, 7.722, 22.138], [6.184, 2.472, 21.838], [8.751, 5.999, 19.359], [6.181, 5.971, 21.845], [4.971, 7.583, 19.91], [4.302, 7.729, 16.508], [7.602, 4.05, 19.535], [1.208, 3.759, 16.291], [4.441, 0.677, 16.039], [0.932, 9.47, 21.845], [4.888, 2.408, 18.017], [0.93, 5.973, 21.851], [1.0, 7.796, 18.278], [2.272, 2.384, 18.136], [2.404, 2.473, 23.23], [6.227, 0.923, 17.299], [8.946, 4.221, 23.606], [8.907, 2.477, 21.642], [10.344, 3.767, 14.001], [2.126, 2.444, 14.427], [3.66, 2.479, 21.646], [9.294, 9.146, 14.98], [10.317, 4.222, 22.135], [3.633, 2.593, 19.579], [2.231, 6.0, 17.811], [0.864, 4.142, 18.309], [8.853, 2.378, 19.472], [6.182, 9.471, 21.842], [10.07, 9.455, 17.89], [10.089, 4.311, 20.004], [3.658, 9.47, 21.649], [3.695, 4.222, 23.604], [8.904, 5.971, 21.649], [2.403, 5.971, 23.234], [3.958, 9.323, 19.522], [4.453, 0.731, 20.041], [8.874, 9.579, 19.501], [2.403, 9.47, 23.233], [3.11, 2.293, 16.293], [8.946, 0.724, 23.596], [8.944, 7.722, 23.608], [7.652, 9.47, 23.23], [10.108, 7.794, 19.931], [10.32, 0.722, 22.129], [6.505, 4.221, 23.655], [3.655, 5.971, 21.648], [7.654, 2.473, 23.226], [3.695, 7.721, 23.603], [5.07, 0.722, 22.131], [6.507, 0.724, 23.656], [1.255, 4.22, 23.662], [3.52, 5.975, 19.563], [7.652, 5.97, 23.233], [7.271, 10.78, 15.72], [6.226, 4.152, 18.117], [1.257, 0.723, 23.656], [1.254, 7.724, 23.665], [6.504, 7.722, 23.658], [7.392, 5.845, 17.776], [2.388, 7.648, 19.77], [9.986, 0.732, 20.082], [5.066, 4.222, 22.13], [8.906, 9.468, 21.647], [4.908, 4.215, 19.941], [2.597, 9.457, 18.129], [0.932, 2.474, 21.842], [5.067, 7.72, 22.132], [4.135, 4.016, 16.019], [6.2, 7.602, 17.669], [4.884, 5.802, 17.903], [2.349, 4.297, 19.762], [10.179, 6.236, 14.357], [10.243, 6.031, 18.017], [4.575, 0.455, 13.312], [7.674, 7.948, 19.11], [2.306, 6.251, 14.82], [3.521, 5.851, 16.281], [5.502, 9.555, 18.111], [7.966, 2.797, 14.306], [3.396, 9.053, 14.206], [3.145, 9.38, 16.161], [1.909, 0.462, 16.041], [1.226, 8.393, 16.238], [10.132, 1.6, 15.447], [5.845, 2.554, 12.906], [7.095, 2.788, 16.947], [1.576, 3.447, 12.157], [0.075, 10.214, 16.061], [7.671, 0.7, 18.851], [2.974, 7.35, 13.328], [7.042, 8.193, 15.963]]}, "run_times": ["melt and quench of 2 cells with the learned potential PET-MAD, 64 runs (164 atoms): 2,154 to 6,388 s each on 4 vCPUs (AMD EPYC, Intel Xeon).", "r²SCAN relaxation, 127 runs (164 atoms): 113 to 1,072 s each on 16 vCPUs (AMD EPYC, Intel Xeon).", "HSE06 single point, 3 runs (164 atoms): 432 to 1,224 s each on 16 vCPUs (AMD EPYC, Intel Xeon)."]}